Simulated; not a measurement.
{"formula": "Si", "space_group": "Fd-3m", "property": "point defect", "of": {"defect": "W on Si's site"}, "method": {"name": "r²SCAN supercell at one k-point, searched from several starting structures in PBEsol, corrected for its size, and set against HSE06's band edges", "program": "VASP 6.6.1, with our DFT code for the band edges and the permittivity, and pydefect 0.10.1 for the correction", "known_error": "Twenty-nine levels of Ti to Cu, nearly all in tetrahedral semiconductors, were 0.2 eV from measured ones on average, but both in gaps of over 3.5 eV were 0.8 too high; formation energies were 0.5 eV off for Schottky and Frenkel pairs, nearly all in halides, and a like calculation of neutral oxygen vacancies was 0.8 eV off; those tests had no 4d or 5d guest."}, "notes": ["Each charge's spin was chosen at a k-point that splits degenerate levels, and in PBEsol unless another came close there, so a higher one may be the true one. Only the nearest neighbours are listed, so longer bonds may be left out.", "Spin–orbit coupling is left out, though it is strong in the 5d shell of W, so any level or spin that involves that shell is less sure."], "caution": "Some of these results are doubtful; see the notes after them.", "values": {"host_band_gap_eV": 1.15, "stable_charges": [0], "further_charges_may_be_stable": true, "transition_levels": [], "formation_energy_with_fermi_level_at_valence_band_top_eV": {"+2": 5.16, "+1": 4.84, "0": 4.54, "-1": 5.72, "-2": 7.24}, "formation_energy_with_fermi_level_in_mid_gap_eV": 4.54, "growth_for_these_energies": {"favours_the_defect": "most", "chemical_potentials_from_elements_at_0_K_eV": {"W": -0.94, "Si": 0.0}, "in_equilibrium_with": ["solid WSi₂ from the Materials Project"]}, "unpaired_electrons": {"0": 2}}, "structure": {"origin_choice": 2, "cell": {"a": 5.444}, "sites": [["Si", "8a", 0.125, 0.125, 0.125]], "relaxed_in": "r²SCAN", "starting_structure": "a measured one from the Crystallography Open Database"}, "ground_state": {"method": "r²SCAN", "program": "our DFT code", "energy_above_hull_meV_per_atom": 0, "magnetic_order": "none"}, "notes_on_the_results": {"notes": ["Charges from +2 to −2 were calculated, in a supercell of 54 atoms whose images lie 11.5 Å apart. There, at one mean-value k-point, away from Γ, VASP relaxed 21 defect structures with PBEsol, and then, with r²SCAN, the best at each charge that the defect held. A relaxation stops, often at its first step in the second functional, once it is predicted to gain under 4 meV more in the first or 8 meV in the second, and that gain is counted. One that runs out of steps may have up to 50 meV left. The size correction (after Kumagai and Oba) uses a static permittivity of 11.7.", "Aligned by the mean electrostatic potential, HSE06's valence-band top lies 0.27 eV below r²SCAN's, and its conduction-band bottom 0.09 eV above r²SCAN's, whose gap is 0.79 eV with the supercell's settings. Unless it is said below, a deep level stays put while those edges move, so its depth changes by that edge's shift.", "With r²SCAN, VASP also ran the states that are stable or nearly so in a larger supercell, of 128 atoms whose images lie 15.4 Å apart, but at a charge of +1, a carrier that was held in the first cell didn't stay localised there. So they all keep the first cell's energies, of which that state's is less sure than usual.", "The defect is neutral at every Fermi level, with no level in the gap. No positive state was found to be stable in the gap (though the crossing (+1/0) lies only 0.30 eV inside the valence band). No negative state was found to be stable in the gap (though the crossing (0/−1) lies only 0.03 eV inside the conduction band).", "At a charge of 0, with two unpaired electrons and 84% of the atoms' spin on one W, it has 4 Si at 2.44 Å, where Si had 4 Si at 2.36 Å.", "At a charge of +2 it or the atoms near it can rearrange, but the best such structure that was found misses being stable by 0.62 eV where it comes nearest: it has 4 Si at 2.39 to 2.66 Å, where Si had 4 Si at 2.36 Å, and lies 0.8 Å off the site.", "Where W has a partly filled d or f shell, its levels are less sure, since r²SCAN misplaces such a shell. At a charge of +1 a state with three unpaired electrons lay lowest in PBEsol, but had some of its charge in a band. So the one that was kept, with one unpaired electron, may be an excited state, and that charge more stable than it seems.", "The functionals r²SCAN, HSE06 and DD-RSH-CAM agree that this defect stays neutral, with no donor or acceptor level. Further charges may be stable in r²SCAN. These results aren't independent: each hybrid starts from r²SCAN's structures and spins and tries no other charge, and r²SCAN takes HSE06's band edges.", "Across a series of dopants on Si's site in this crystal, r²SCAN, HSE06 and DD-RSH-CAM agree on the trend of the levels that all three give as values. Among 11 dopants, 61 pairs of those levels have the same charges and lie at least 5% of the gap apart in some functional, and all three put 61 of these pairs in the same order. That leaves out any level that one of them doesn't settle, on which they may agree less. On whether a dopant can turn positive, negative, both or neither anywhere in the gap, they agree for 14 of the 19 whose stable charges all three give.", "The remaining notes are on the crystal's structure and ground state.", "At its size, the gap in r²SCAN is typically 20 to 40% too narrow, by our tests, and can be under half the real one."]}, "run_times": {"this_property": ["Our DFT code, r²SCAN single point (2 atoms, 6×6×6 k-mesh): 5 s on 4 vCPUs (Intel Xeon).", "Our DFT code, HSE06 single point with band energies (2 atoms, 7×7×7 k-mesh, bands at 3 k-points): 4 s on 16 vCPUs (Intel Xeon).", "Our DFT code, r²SCAN single point with band energies (2 atoms, 432 k-points, bands at 4 k-points): 5 s on 4 vCPUs (Intel Xeon).", "Our DFT code, r²SCAN DFPT Γ-point phonons, permittivity and Born charges with their ground state (2 atoms, 7×7×7 k-mesh, 12×12×12 k-mesh for the density and further k-points of its own for the field's response): 14 s on 4 vCPUs (Intel Xeon).", "pydefect, finite-size charge corrections, 23 runs: 1 to 3 s each on 4 vCPUs (AMD EPYC), summing to 50 s.", "Its runs, timed or not, include those on the perfect crystal, and any on an element, but not those behind its hull of competing phases."]}}